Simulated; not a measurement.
{"formula": "MnWO4", "space_group": "P2/c", "property": "relaxed structure and ground state", "method": {"name": "r²SCAN", "program": "dft", "spin_orbit_shift_from": {"band gap": "r²SCAN+SOC", "formation energy": "r²SCAN+SOC"}, "in_general": "The crystal is relaxed with density functional theory in a plane-wave PAW code, using r²SCAN, a meta-GGA functional, with spin. DFT starts from a learned potential's guess (PET-MAD or PET-OMat) where that lies near the starting structure, and from the starting structure too where the guess goes far. A few collinear magnetic orders are tried wherever a moment survives, and the relaxation keeps the starting symmetry unless such an order lowers it. All this is at 0 K, for perfectly ordered crystals, without zero-point energy, spin–orbit coupling, a Hubbard U or long-range dispersion forces."}, "values": {"volume_Å3_per_atom": 11.4, "density_g_per_cm3": 7.35, "formation_energy_eV_per_atom": -2.302, "cohesive_energy_eV_per_atom": 6.06, "band_gap_eV": 1.88, "least_direct_gap_eV": 1.96, "formation_energy_with_spin_orbit_eV_per_atom": -2.292, "band_gap_with_spin_orbit_eV": 1.86, "magnetic_order": "antiferromagnetic", "net_spin_moment_μB_per_formula_unit": 0.0, "largest_atomic_spin_moment_μB": 4.08}, "structure": {"cell": {"a": 4.777, "b": 5.749, "c": 4.981, "beta": 91.04}, "sites": [["Mn", "2e", 0, 0.1802, 0.25], ["W", "2f", 0.5, 0.6802, 0.25], ["O", "4g", 0.2461, 0.1253, 0.6024], ["O", "4g", 0.287, 0.3954, 0.0589]], "relaxed_in": "r²SCAN", "starting_structure": "a measured one from the Crystallography Open Database", "before_relaxation": {"space_group": "P2/c", "cell": {"a": 4.828, "b": 5.761, "c": 4.997, "beta": 91.14}, "sites": [["Mn", "2e", 0, 0.1849, 0.25], ["W", "2f", 0.5, 0.68, 0.25], ["O", "4g", 0.25, 0.125, 0.608], ["O", "4g", 0.289, 0.398, 0.059]]}}, "measured": ["Measured at an unlisted temperature: a = 4.828 Å, b = 5.761 Å, c = 4.997 Å and β = 91.14° (Zeitschrift für Kristallographie 207, 193, 1993; COD 9013908). The relaxed volume is 1.6% smaller. In the measured cell, the relaxed fractional coordinates put every atom within 0.04 Å of its measured place."], "notes_on_the_results": {"notes": ["Relaxed MnWO₄: space group P2/c, 12 atoms in the primitive cell, 11.40 Å³ per atom, 7.35 g/cm³", "Neighbours: Mn has 6 O (2 at 2.09, 2 at 2.12 and 2 at 2.24 Å) [MnO₆ octahedron, angles 77 to 107°]. W has 6 O (2 at 1.80, 2 at 1.91 and 2 at 2.14 Å) [WO₆ octahedron, uneven bonds, angles 74 to 103°]. O1 has 1 W at 1.80 Å and 2 Mn at 2.12 and 2.24 Å. O2 has 2 W at 1.91 and 2.14 Å and 1 Mn at 2.09 Å. The shortest Mn–Mn distance is 3.24 Å, W–W 3.24 Å and Mn–W 3.51 Å.", "Formation energy: −2.302 eV per atom, from antiferromagnetic δ-Mn (space group Im-3m, lower in r²SCAN than its usual form), bcc W (space group Im-3m) and O₂ molecules.", "Cohesive energy: 6.06 eV per atom, from free atoms. The elements' own are Mn 3.23, W 7.97, O 2.84. The calculated values leave out spin–orbit coupling, which lowers the cohesive energy of this crystal by 0.07 eV per atom, to 5.99. That estimate combines the change in its formation energy with those in the elements' own cohesive energies.", "Magnetism: antiferromagnetic, with no net moment. Spins are parallel out to 4.44 Å, and opposed in all of the Mn–Mn pairs at 4.78 Å and in none at 4.98 Å. The spins form alternating (100) layers, 4.8 Å apart. The moments within atomic spheres, whose radii are about 0.4 of each atom's shortest bond and so grow with it, are Mn ±4.08 μB.", "This is the lowest state found from 14 collinear starts. On the structure relaxed from parallel spins, rougher runs with fewer k-points give the states these energies in meV per Mn, by the share of Mn–Mn pairs that are opposed: this order (none at 3.25 Å, all at 4.79 Å and half at 5.75 Å), −21; half at 3.25 Å, all at 4.79 Å and 1/4 at 5.75 Å, −17.9; half at 3.25 Å, none at 4.79 Å and 3/4 at 5.75 Å, −17.4; half at 3.25 Å, half at 4.79 Å and half at 5.75 Å, −17.0; all at 3.25 Å, none at 4.79 Å and half at 5.75 Å, −16.7; parallel, 0. With each relaxed and with the full k-points, this state lies 22 meV per Mn below parallel spins. The list leaves out further states, from −16.5 up.", "Band gap (r²SCAN): 1.88 eV, indirect. The least direct gap is 1.96 eV. That is in the zone of the magnetic cell, which is twice as large as the crystal's primitive cell and folds its bands.", "Band gap in r²SCAN, with spin–orbit coupling: 1.86 eV, against 1.88 eV without it.", "Spin moments in μB with the coupling (and without it, on the same k-mesh), given without their signs, and started from the ground state's own along c: Mn 4.08 (4.08). Orbital moments aren't counted.", "In r²SCAN the coupling raises the formation energy by 0.010 eV per atom, to −2.292."]}, "run_times": {"this_calculation": ["r²SCAN single point, 17 runs (spin-polarised): from 13 s (12 atoms, 48 k-points, light settings) to 41 s (24 atoms, 24 k-points, light settings) on 4 vCPUs (Intel Xeon), summing to 6.5 min.", "r²SCAN single point, 9 runs (spin-polarised): from 6 s (24 atoms, 24 k-points, light settings) to 42 s (24 atoms, 150 k-points) on 16 vCPUs (Intel Xeon), summing to 3.4 min.", "r²SCAN relaxation, 2 runs (spin-polarised): 37 s (12 atoms, 72 k-points, 9 steps) and 2.3 min (24 atoms, 36 k-points, 5 steps) on 16 vCPUs (Intel Xeon).", "r²SCAN single point with band energies, 4 runs (24 atoms, 150 k-points, spin-polarised): from 32 s (bands at 51 k-points) to 61 s (bands at 10 k-points) on 16 vCPUs (Intel Xeon), summing to 3.1 min.", "r²SCAN+SOC single point with band energies (24 atoms, 24 k-points, bands at 17 k-points): 3.7 min on 16 vCPUs (Intel Xeon).", "Together these used 3.9 vCPU-hours."]}}